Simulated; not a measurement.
{"material": "amorphous Zr₀.₈P₀.₂O₁.₂₈N₀.₅₅ on GaN", "family": "amorphous insulators on GaN and silicon carbide", "design": {"channel": "GaN", "host": "Zr", "guest": "P", "share": 0.2, "nitrogen": 0.3}, "what": "one cell of amorphous Zr₀.₈P₀.₂O₁.₂₈N₀.₅₅", "formula": "Zr28N19O45P7", "method": "Quenched from the melt with the learned potential PET-MAD, which also gave the vibrations, and relaxed with its cell in r²SCAN (our DFT code). The gap with vibrations is from one snapshot, so its difference from the gap at rest is noisy. A gap is at Γ. It passes over one filled level for every 20 anions, and up to as many empty ones that are spread over fewer than ten atoms. The optical permittivity is from r²SCAN in VASP.", "check_against_measurements": {"summary": "Barriers for holes were compared with 18 photoemission values from three groups, mostly of simple oxides on GaN. A change of insulator within one group's values was 0.63 eV off, against 1.03 eV for predicting no change, but among the metal oxides alone it was hardly better than predicting no change. Barriers for electrons failed the same check (1.6 eV off, no better than no change), and oxynitrides, the interface's own dipole and the other properties are unchecked.", "properties": {"barrier for holes": {"bar": "missed, with an error in a change of 0.63 eV, where 0.5 was allowed and predicting no change gives 1.03", "least_change_taken_as_resolved": "0.65 eV"}}, "failed": {"barrier for electrons": "an error in a change of 1.63 eV, against a bar of 0.50 and 1.60 for predicting no change"}}, "known_limit": "Against 12 measured cases on GaN and SiC, ten of this method's conduction edges were within about 0.8 eV, as often high as low. MgO's was about 3 eV too low, and that of an oxide of Al and Ti 1.5 eV too high. So a change in the barrier for electrons between insulators was no better than predicting none.", "caveats": ["By our own rule, a cell is partly crystallised if its cations' strongest Bragg peak is over half a perfect crystal's. Glassy ones have 0.15 to 0.4 of it, and some lie between.", "The hybrid's gaps of these glasses can miss those of real films by about 2 eV either way. Silica's is 9.9 eV against a measured 8.9 (Afanas'ev and Stesmans, 2000), and MgO's barriers on GaN are 2.3 eV for holes and 0.1 for electrons, against a measured 1.2 and 2.8 (Supardan and colleagues, 2019)."], "quench_ps": 14.1, "partly_crystallised": false, "density_g_cm3": 4.658, "optical_permittivity_zz": 4.816, "gap_ev": {"r2scan": 3.303, "hse06": 4.169, "dielectric_dependent_pbe0": 4.572, "dielectric_dependent_pbe0_with_vibrations": 4.337}, "cations": {"P": {"anions_around": 4.0, "median_bond_angstrom": 1.565}, "Zr": {"anions_around": 6.071, "median_bond_angstrom": 2.142}}, "largest_force_left_ev_angstrom": 0.053, "structure_from_learned_potential": {"lattice_angstrom": [[11.021, 0.0, 0.0], [0.0, 11.021, 0.0], [0.0, 0.0, 11.021]], "sites_fractional": [["P", 0.8307, 0.4637, 0.8955], ["Zr", 0.4013, 0.7568, 0.201], ["P", 0.5587, 0.2616, 0.1736], ["Zr", 0.852, 0.9743, 0.5146], ["Zr", 0.2488, 0.5697, 0.3837], ["O", 0.5898, 0.8016, 0.8652], ["O", 0.6876, 0.4849, 0.4242], ["Zr", 0.199, 0.8007, 0.9037], ["O", 0.2752, 0.1772, 0.3589], ["O", 0.3416, 0.7127, 0.8285], ["O", 0.5012, 0.1738, 0.7286], ["N", 0.8512, 0.0526, 0.8762], ["O", 0.5435, 0.8119, 0.3422], ["Zr", 0.0277, 0.319, 0.0341], ["O", 0.2978, 0.5684, 0.2002], ["N", 0.0322, 0.4456, 0.1768], ["O", 0.5328, 0.2678, 0.5003], ["O", 0.9632, 0.4778, 0.9369], ["Zr", 0.7612, 0.4741, 0.588], ["N", 0.0871, 0.949, 0.8217], ["Zr", 0.4672, 0.0373, 0.0187], ["O", 0.0467, 0.509, 0.7014], ["P", 0.1344, 0.6089, 0.6497], ["O", 0.6131, 0.0497, 0.9204], ["Zr", 0.5863, 0.9831, 0.2843], ["N", 0.7054, 0.0614, 0.4195], ["Zr", 0.905, 0.7123, 0.7237], ["Zr", 0.9523, 0.9148, 0.9608], ["O", 0.7478, 0.0833, 0.6593], ["O", 0.939, 0.501, 0.3827], ["O", 0.1513, 0.409, 0.3713], ["O", 0.6611, 0.2816, 0.2696], ["O", 0.5126, 0.6318, 0.1231], ["O", 0.1443, 0.2943, 0.5902], ["N", 0.8828, 0.2182, 0.1044], ["Zr", 0.715, 0.9407, 0.7934], ["Zr", 0.1135, 0.9014, 0.2391], ["O", 0.8298, 0.8006, 0.8752], ["N", 0.2178, 0.4761, 0.9842], ["N", 0.3348, 0.958, 0.9061], ["Zr", 0.1239, 0.9187, 0.621], ["O", 0.8102, 0.5492, 0.7812], ["O", 0.3013, 0.9664, 0.2482], ["O", 0.4002, 0.5083, 0.4538], ["Zr", 0.4468, 0.5503, 0.7245], ["Zr", 0.3829, 0.4773, 0.0503], ["Zr", 0.8304, 0.1699, 0.2746], ["O", 0.4803, 0.7099, 0.6327], ["Zr", 0.17, 0.3661, 0.7445], ["N", 0.1827, 0.9908, 0.4392], ["N", 0.1238, 0.6311, 0.5093], ["Zr", 0.9667, 0.6859, 0.4099], ["O", 0.9903, 0.837, 0.5247], ["O", 0.1117, 0.9625, 0.0581], ["O", 0.8026, 0.8525, 0.6534], ["N", 0.5034, 0.1298, 0.1835], ["O", 0.7498, 0.5258, 0.9932], ["Zr", 0.4405, 0.8239, 0.4959], ["Zr", 0.4337, 0.8574, 0.7716], ["O", 0.5571, 0.9385, 0.6527], ["N", 0.4385, 0.0171, 0.4359], ["N", 0.1026, 0.7318, 0.7231], ["O", 0.2574, 0.5414, 0.6775], ["N", 0.8059, 0.3233, 0.8677], ["O", 0.2618, 0.7631, 0.0822], ["P", 0.3952, 0.2273, 0.7936], ["Zr", 0.5802, 0.1051, 0.5568], ["Zr", 0.9006, 0.188, 0.7225], ["O", 0.3085, 0.8853, 0.6302], ["O", 0.8546, 0.6332, 0.5681], ["N", 0.9508, 0.0068, 0.3142], ["O", 0.8474, 0.3191, 0.6139], ["O", 0.2701, 0.1709, 0.757], ["N", 0.0888, 0.717, 0.272], ["N", 0.9724, 0.2714, 0.3487], ["O", 0.0558, 0.248, 0.8349], ["O", 0.5937, 0.4778, 0.6556], ["N", 0.7486, 0.9989, 0.1832], ["Zr", 0.6117, 0.6483, 0.9724], ["P", 0.3056, 0.041, 0.3743], ["P", 0.0199, 0.4066, 0.3162], ["Zr", 0.1029, 0.1813, 0.4556], ["N", 0.4961, 0.5346, 0.9038], ["O", 0.3989, 0.2131, 0.9331], ["O", 0.6064, 0.2895, 0.0466], ["O", 0.4665, 0.3667, 0.2065], ["N", 0.9943, 0.0786, 0.5882], ["O", 0.5052, 0.8895, 0.1201], ["Zr", 0.7543, 0.1837, 0.9781], ["P", 0.8521, 0.9185, 0.2449], ["O", 0.8193, 0.8213, 0.3448], ["Zr", 0.1228, 0.6, 0.0985], ["O", 0.9228, 0.8508, 0.1435], ["Zr", 0.1863, 0.0868, 0.9134], ["Zr", 0.5361, 0.405, 0.3962], ["O", 0.3691, 0.3623, 0.7588], ["O", 0.3268, 0.7451, 0.3769], ["O", 0.1616, 0.2021, 0.0491], ["O", 0.0482, 0.7255, 0.9776]]}, "structure_after_r2scan": {"lattice_angstrom": [[11.2, 0.115, -0.143], [0.115, 10.85, -0.271], [-0.143, -0.271, 11.032]], "sites_fractional": [["P", 0.8309, 0.4906, 0.9093], ["Zr", 0.3835, 0.7317, 0.2059], ["P", 0.5477, 0.2361, 0.1741], ["Zr", 0.8562, 0.9775, 0.5136], ["Zr", 0.2465, 0.5451, 0.3785], ["O", 0.5865, 0.8204, 0.8828], ["O", 0.6775, 0.4853, 0.4287], ["Zr", 0.2052, 0.8, 0.8986], ["O", 0.2769, 0.1746, 0.3533], ["O", 0.3487, 0.7204, 0.8173], ["O", 0.4881, 0.1705, 0.7399], ["N", 0.861, 0.067, 0.8669], ["O", 0.532, 0.8007, 0.3434], ["Zr", 0.0042, 0.3132, 0.026], ["O", 0.2786, 0.5482, 0.1943], ["N", 0.0341, 0.4367, 0.1725], ["O", 0.5505, 0.2748, 0.5205], ["O", 0.959, 0.5053, 0.9634], ["Zr", 0.758, 0.4869, 0.592], ["N", 0.1038, 0.9647, 0.8277], ["Zr", 0.5126, 0.9795, 0.0162], ["O", 0.0507, 0.5336, 0.7071], ["P", 0.1392, 0.618, 0.6386], ["O", 0.6255, 0.0592, 0.9097], ["Zr", 0.5825, 0.9689, 0.2961], ["N", 0.6953, 0.0418, 0.4266], ["Zr", 0.9217, 0.7104, 0.7333], ["Zr", 0.9633, 0.9349, 0.9565], ["O", 0.7498, 0.0931, 0.6586], ["O", 0.935, 0.4987, 0.3702], ["O", 0.1412, 0.388, 0.3731], ["O", 0.6442, 0.2507, 0.2811], ["O", 0.4962, 0.5946, 0.1435], ["O", 0.1507, 0.2986, 0.6035], ["N", 0.8752, 0.2014, 0.1027], ["Zr", 0.7255, 0.9447, 0.786], ["Zr", 0.1035, 0.904, 0.2438], ["O", 0.8413, 0.8187, 0.8703], ["N", 0.2144, 0.4757, 0.9554], ["N", 0.3558, 0.9611, 0.9175], ["Zr", 0.1255, 0.9307, 0.6153], ["O", 0.8231, 0.5587, 0.7875], ["O", 0.3006, 0.9442, 0.257], ["O", 0.3949, 0.4868, 0.4505], ["Zr", 0.4446, 0.5567, 0.7282], ["Zr", 0.3813, 0.4578, 0.0386], ["Zr", 0.8257, 0.1623, 0.2691], ["O", 0.4773, 0.7136, 0.6293], ["Zr", 0.1719, 0.3894, 0.7666], ["N", 0.1812, 0.0001, 0.4387], ["N", 0.1215, 0.6214, 0.4977], ["Zr", 0.9666, 0.6843, 0.3997], ["O", 0.9992, 0.8459, 0.503], ["O", 0.1259, 0.9559, 0.0627], ["O", 0.8253, 0.8585, 0.65], ["N", 0.4985, 0.1002, 0.1681], ["O", 0.7436, 0.5628, 0.9947], ["Zr", 0.432, 0.8186, 0.4933], ["Zr", 0.4374, 0.8657, 0.7639], ["O", 0.5676, 0.9361, 0.6574], ["N", 0.4361, 0.0171, 0.4407], ["N", 0.112, 0.7506, 0.7065], ["O", 0.258, 0.5487, 0.6694], ["N", 0.8127, 0.3453, 0.89], ["O", 0.2626, 0.7369, 0.0671], ["P", 0.3968, 0.2506, 0.8038], ["Zr", 0.5808, 0.1051, 0.5669], ["Zr", 0.9081, 0.1997, 0.7203], ["O", 0.3107, 0.9003, 0.629], ["O", 0.8639, 0.636, 0.5707], ["N", 0.9306, 0.9987, 0.3143], ["O", 0.8435, 0.3302, 0.619], ["O", 0.2695, 0.1942, 0.7943], ["N", 0.0838, 0.7204, 0.2601], ["N", 0.9647, 0.2639, 0.3439], ["O", 0.0442, 0.2801, 0.832], ["O", 0.6033, 0.5011, 0.6754], ["N", 0.7303, 0.9776, 0.1778], ["Zr", 0.587, 0.6633, 0.0018], ["P", 0.3054, 0.0376, 0.3755], ["P", 0.0134, 0.3967, 0.3076], ["Zr", 0.1113, 0.1997, 0.4582], ["N", 0.4835, 0.5451, 0.9122], ["O", 0.416, 0.2805, 0.9403], ["O", 0.6114, 0.277, 0.0634], ["O", 0.4554, 0.3414, 0.208], ["N", 0.9958, 0.0877, 0.5871], ["O", 0.5125, 0.8266, 0.112], ["Zr", 0.7496, 0.1956, 0.9674], ["P", 0.843, 0.9048, 0.2317], ["O", 0.8197, 0.7957, 0.3151], ["Zr", 0.1141, 0.5934, 0.0783], ["O", 0.9277, 0.8605, 0.1279], ["Zr", 0.2084, 0.0843, 0.9333], ["Zr", 0.5376, 0.3903, 0.3953], ["O", 0.3715, 0.3731, 0.74], ["O", 0.3231, 0.7218, 0.3817], ["O", 0.1453, 0.2072, 0.0516], ["O", 0.0512, 0.7287, 0.9493]]}, "run_times": ["r²SCAN and HSE06 on the channel's crystal in our DFT code (4 atoms): 11 s on 16 vCPUs (Intel Xeon).", "melt, quench and vibrations of the glass with PET-MAD, 6 runs (99 atoms): 2,165 to 2,662 s each on 4 vCPUs (AMD EPYC).", "r²SCAN relaxation of the glass in our DFT code, 6 runs (99 atoms): 220 to 356 s each on 16 vCPUs (AMD EPYC, Intel Xeon).", "levels of the glass in our DFT code, once with HSE06 and twice with dielectric-dependent PBE0, 6 runs (99 atoms): 298 to 608 s each on 16 vCPUs (Intel Xeon).", "melt and quench of the insulator on the channel with PET-MAD, 10 runs (289 atoms): 1,071 to 1,957 s each on 16 vCPUs (AMD EPYC).", "r²SCAN relaxation of the stack in our DFT code, 10 runs (379 atoms): 450 to 941 s each on 16 vCPUs (Intel Xeon)."]}